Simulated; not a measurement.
{"material": "Pt(001) on AlF₃(11−20) (rhombohedral trifluoride structure)", "family": "metal films on oxides and halides", "design": {"metal": "Pt(001)", "substrate": "AlF3(11-20)"}, "interface": "Pt(001) on AlF₃(11−20) (rhombohedral trifluoride structure)", "metal_structure": "fcc", "model": "A clean film on a clean face, at 0 K. It is strained to a common cell with at least six of its atoms to a layer, and never to a smaller one or a multiple of that, even where the two lattices match, so it usually meets the face at many different sites. The work of adhesion is the work to part them, or twice the metal's surface energy if that is less. The contact angle follows from it by the Young–Dupré equation.", "method": "r²SCAN+rVV10 with PAW at 450 eV, in the DFT code. The learned potential PET-MAD searched for the face's reconstruction and the film's placing, and DFT relaxed the lowest that it found, with the ceramic's lower half held and the film's outer layers rigid. There is no dipole correction. Each material's crystal and surface energy, and an insulator's band edges, were calculated once beforehand, and aren't among this design's timed runs.", "check_against_measurements": {"summary": "The work of adhesion was compared with published wetting, mostly read at second hand (Harding 1970, Ogino 1973, Li 1992, Gladkikh 2015, and others). Nearly all is of liquid drops, whose works were divided by 0.78, the median ratio of the liquids' measured tensions to the calculated surface energies. On 46 pairs, changes were 0.73 J/m² off, against 0.84 for predicting none, but changes of substrate alone were no better than predicting none, and Fe, Co and Ni on silica came out about 1 J/m² too low. So the least change is supported only for a change of metal. A single contact angle, fitted to all pairs, does better, at 0.60. Pairs that reacted in the laboratory were left out, though some are allowed here, such as Ti on MgO. The angle was not scored, and the height and the barrier are unchecked. Three pairs that were found later, on Y₂O₃ and BaTiO₃, were missed by 0.4 to 0.6 J/m², and leave those figures nearly as they are. Only 16 of the listed crystals were compared, so the rest are unchecked, as are films of Sb, Bi and compounds.", "properties": {"work of adhesion": {"bar": "missed, with an error in a change of 0.73 J/m² where at most 0.45 was allowed, and 73% of signs right where 80% were needed", "least_change_taken_as_resolved": "0.8 J/m²"}}, "failed": {"a work of adhesion's change between two substrates": "an error in a change of 0.68 J/m², against a bar of 0.45 and 0.60 for predicting no change"}}, "work_of_adhesion_J_per_m2": 0.29, "work_to_part_J_per_m2": 0.29, "work_to_part_before_sides_relax_J_per_m2": 0.3, "work_to_part_by_PET_MAD_J_per_m2": 0.07, "given_back_as_sides_relax_J_per_m2": {"film": 0.0, "ceramic": 0.01}, "contact_angle_degrees": 152, "metal_surface_energy_J_per_m2": 2.5, "ceramic_surface_energy_mean_of_both_faces_J_per_m2": 1.27, "first_layer_above_highest_ceramic_atom_angstrom": 2.7, "first_layer_to_nearest_ceramic_atom": {"Pt–F": {"least_angstrom": 2.83, "mean_angstrom": 3.2, "film_atoms": 9, "film_atoms_near_the_least": 5, "near_means_within_angstrom": 0.35}, "Pt–Al": {"least_angstrom": 4.02, "mean_angstrom": 4.35, "film_atoms": 9, "film_atoms_near_the_least": 4, "near_means_within_angstrom": 0.35}}, "in_the_top_angstrom_of_a_cell_of_the_bare_face": "3 F", "area_angstrom2": 69.3, "film_principal_strains": [-0.0, -0.0013], "angle_as_laid_between_film_shortest_in_plane_bond_and_face_shortest_repeat_degrees": 33.7, "k_mesh": [3, 3, 1], "electron_barrier_with_HSE06_edges_eV": 2.6, "ceramic_HSE06_gap_on_its_mesh_eV": 10.71, "barrier_range_over_the_middle_atoms_eV": 0.18, "barrier_definition": "The bulk's HSE06 conduction edge, lined up on the electrostatic potential at the slab's middle atoms, less the slab's r²SCAN+rVV10 Fermi level. The range is the span of those atoms' line-ups. That span is between single sites of a thin, relaxed slab, and isn't the mean's error. In 173 test designs the innermost atoms alone moved the mean by at most about 0.25 eV.", "bulk_HSE06_and_r2SCAN_edges_seconds_on_16_CPUs": 45, "crystals": ["AlF₃ is indexed in R-3c, with a = 4.802 Å, c = 12.491 Å, as DFT relaxed it. It started from the Crystallography Open Database's entry 1000467, which PET-MAD relaxed first."], "structure_relaxed_by_PET_MAD": {"cell_angstrom": [[-6.65, 4.994, 0.0], [-7.217, -4.994, 0.0], [0.0, 0.0, 29.335]], "elements": ["F", "F", "F", "F", "F", "F", "Al", "Al", "Al", "Al", "F", "F", "F", "F", "F", "F", "F", "F", "F", "F", "F", "F", "Al", "Al", "Al", "Al", "F", "F", "F", "F", "F", "F", "F", "F", "F", "F", "F", "F", "Al", "Al", "Al", "Al", "F", "F", "F", "F", "F", "F", "F", "F", "F", "F", "F", "F", "Al", "Al", "Al", "Al", "F", "F", "F", "F", "F", "F", "Pt", "Pt", "Pt", "Pt", "Pt", "Pt", "Pt", "Pt", "Pt", "Pt", "Pt", "Pt", "Pt", "Pt", "Pt", "Pt", "Pt", "Pt", "Pt", "Pt", "Pt", "Pt", "Pt", "Pt", "Pt", "Pt", "Pt", "Pt", "Pt", "Pt", "Pt", "Pt", "Pt", "Pt", "Pt", "Pt"], "positions_angstrom": [[-3.936, 0.872, 5.5], [-10.87, 0.872, 5.5], [-6.182, 4.122, 5.5], [-6.466, -0.872, 5.5], [-1.734, 0.0, 6.392], [-8.668, 0.0, 6.392], [-6.637, 4.937, 6.85], [-6.921, -0.057, 6.85], [-3.481, 0.057, 6.85], [-10.415, 0.057, 6.85], [-5.201, -0.0, 7.476], [-12.135, -0.0, 7.476], [-7.426, -3.464, 7.646], [-7.142, 1.531, 7.646], [-10.193, -1.53, 7.646], [-3.259, -1.53, 7.646], [-7.367, -1.031, 8.249], [-7.084, 3.963, 8.249], [-3.035, 1.031, 8.248], [-9.968, 1.031, 8.248], [-5.059, 2.497, 8.707], [-5.343, -2.497, 8.707], [-10.549, -2.469, 9.167], [-3.616, -2.469, 9.167], [-7.069, -2.525, 9.167], [-6.786, 2.47, 9.167], [-8.809, -2.497, 9.636], [-8.526, 2.497, 9.636], [-6.526, 0.996, 10.129], [-6.81, -3.998, 10.129], [-10.808, -0.996, 10.129], [-3.874, -0.996, 10.129], [-3.717, 1.537, 10.658], [-10.651, 1.539, 10.659], [-6.404, 3.456, 10.659], [-6.688, -1.536, 10.658], [-1.736, -0.002, 11.122], [-8.666, 0.008, 11.121], [-6.644, 4.968, 11.559], [-6.927, -0.028, 11.564], [-3.477, 0.03, 11.564], [-10.41, 0.029, 11.558], [-5.202, 0.0, 12.05], [-12.136, -0.0, 12.047], [-7.52, -3.527, 12.504], [-7.226, 1.461, 12.527], [-10.099, -1.466, 12.5], [-3.177, -1.458, 12.525], [-7.291, -0.954, 13.129], [-7.011, 4.052, 13.126], [-3.116, 0.96, 13.125], [-10.046, 0.948, 13.121], [-5.059, 2.499, 13.292], [-5.347, -2.496, 13.292], [-10.55, -2.436, 13.886], [-3.622, -2.463, 13.892], [-7.075, -2.55, 13.888], [-6.785, 2.469, 13.892], [-8.814, -2.498, 14.391], [-8.531, 2.496, 14.391], [-10.999, -1.588, 15.246], [-4.099, -1.72, 15.302], [-6.309, 1.756, 15.317], [-6.625, -3.368, 15.265], [-11.545, 1.315, 17.972], [-13.775, 3.003, 17.974], [-15.417, 0.785, 17.971], [-17.075, -1.43, 17.952], [-15.985, 4.653, 17.968], [-17.651, 2.415, 17.955], [-19.325, 0.204, 17.975], [-13.231, -0.894, 17.974], [-21.544, 1.878, 17.964], [-9.613, 1.605, 19.889], [-11.822, 3.271, 19.894], [-13.492, 1.05, 19.9], [-15.172, -1.172, 19.894], [-14.049, 4.929, 19.898], [-15.718, 2.713, 19.9], [-17.381, 0.501, 19.89], [-17.931, 4.375, 19.892], [-19.597, 2.158, 19.896], [-11.558, 1.328, 21.872], [-13.774, 2.993, 21.872], [-15.441, 0.773, 21.872], [-17.108, -1.447, 21.872], [-15.991, 4.657, 21.872], [-17.658, 2.438, 21.872], [-19.325, 0.218, 21.872], [-13.225, -0.892, 21.872], [-21.542, 1.883, 21.872], [-9.616, 1.605, 23.835], [-11.832, 3.27, 23.835], [-13.499, 1.05, 23.835], [-15.166, -1.169, 23.835], [-14.049, 4.935, 23.835], [-15.716, 2.715, 23.835], [-17.383, 0.496, 23.835], [-17.933, 4.38, 23.835], [-19.6, 2.16, 23.835]]}, "structure_relaxed_by_DFT": {"cell_angstrom": [[-6.65, 4.994, 0.0], [-7.217, -4.994, 0.0], [0.0, 0.0, 29.335]], "elements": ["F", "F", "F", "F", "F", "F", "Al", "Al", "Al", "Al", "F", "F", "F", "F", "F", "F", "F", "F", "F", "F", "F", "F", "Al", "Al", "Al", "Al", "F", "F", "F", "F", "F", "F", "F", "F", "F", "F", "F", "F", "Al", "Al", "Al", "Al", "F", "F", "F", "F", "F", "F", "F", "F", "F", "F", "F", "F", "Al", "Al", "Al", "Al", "F", "F", "F", "F", "F", "F", "Pt", "Pt", "Pt", "Pt", "Pt", "Pt", "Pt", "Pt", "Pt", "Pt", "Pt", "Pt", "Pt", "Pt", "Pt", "Pt", "Pt", "Pt", "Pt", "Pt", "Pt", "Pt", "Pt", "Pt", "Pt", "Pt", "Pt", "Pt", "Pt", "Pt", "Pt", "Pt", "Pt", "Pt", "Pt", "Pt"], "positions_angstrom": [[-3.936, 0.872, 5.5], [-10.87, 0.872, 5.5], [-6.182, 4.122, 5.5], [-6.466, -0.872, 5.5], [-1.734, 0.0, 6.392], [-8.668, 0.0, 6.392], [-6.637, 4.937, 6.85], [-6.921, -0.057, 6.85], [-3.481, 0.057, 6.85], [-10.415, 0.057, 6.85], [-5.201, -0.0, 7.476], [-12.135, -0.0, 7.476], [-7.426, -3.464, 7.646], [-7.142, 1.531, 7.646], [-10.193, -1.53, 7.646], [-3.259, -1.53, 7.646], [-7.367, -1.031, 8.249], [-7.084, 3.963, 8.249], [-3.035, 1.031, 8.248], [-9.968, 1.031, 8.248], [-5.059, 2.497, 8.707], [-5.343, -2.497, 8.707], [-10.549, -2.469, 9.167], [-3.616, -2.469, 9.167], [-7.069, -2.525, 9.167], [-6.786, 2.47, 9.167], [-8.809, -2.497, 9.636], [-8.526, 2.497, 9.636], [-6.526, 0.996, 10.129], [-6.81, -3.998, 10.129], [-10.808, -0.996, 10.129], [-3.874, -0.996, 10.129], [-3.709, 1.526, 10.636], [-10.642, 1.525, 10.636], [-6.408, 3.47, 10.636], [-6.69, -1.525, 10.636], [-1.733, 0.001, 11.108], [-8.666, -0.001, 11.11], [-6.645, 4.963, 11.584], [-6.929, -0.034, 11.585], [-3.469, 0.032, 11.583], [-10.404, 0.031, 11.584], [-5.198, -0.0, 12.032], [-12.133, 0.0, 12.032], [-7.514, -3.526, 12.495], [-7.23, 1.465, 12.496], [-10.101, -1.466, 12.5], [-3.165, -1.466, 12.495], [-7.283, -0.976, 13.108], [-7.0, 4.021, 13.104], [-3.113, 0.971, 13.108], [-10.049, 0.971, 13.107], [-5.055, 2.496, 13.284], [-5.338, -2.491, 13.289], [-10.547, -2.434, 13.903], [-3.614, -2.432, 13.898], [-7.064, -2.569, 13.906], [-6.779, 2.431, 13.899], [-8.806, -2.497, 14.387], [-8.523, 2.495, 14.378], [-11.021, -1.515, 15.192], [-4.077, -1.503, 15.188], [-6.314, 1.503, 15.184], [-6.594, -3.531, 15.167], [-11.559, 1.318, 17.897], [-13.788, 3.002, 17.891], [-15.448, 0.775, 17.881], [-17.104, -1.444, 17.886], [-15.993, 4.66, 17.885], [-17.665, 2.419, 17.891], [-19.336, 0.208, 17.897], [-13.243, -0.894, 17.894], [-21.559, 1.884, 17.891], [-9.624, 1.605, 19.808], [-11.838, 3.269, 19.806], [-13.508, 1.052, 19.802], [-15.178, -1.167, 19.808], [-14.058, 4.936, 19.809], [-15.725, 2.715, 19.805], [-17.391, 0.495, 19.808], [-17.94, 4.375, 19.803], [-19.609, 2.159, 19.806], [-11.566, 1.328, 21.741], [-13.782, 2.993, 21.741], [-15.449, 0.774, 21.741], [-17.116, -1.446, 21.741], [-15.999, 4.658, 21.741], [-17.666, 2.438, 21.741], [-19.333, 0.219, 21.741], [-13.232, -0.891, 21.741], [-21.549, 1.883, 21.741], [-9.624, 1.606, 23.704], [-11.84, 3.271, 23.704], [-13.507, 1.051, 23.704], [-15.174, -1.169, 23.704], [-14.057, 4.935, 23.704], [-15.724, 2.716, 23.704], [-17.391, 0.496, 23.704], [-17.941, 4.38, 23.704], [-19.608, 2.161, 23.704]]}, "run_times": ["search of a film's placings with PET-MAD (100 atoms): 49 s on 16 vCPUs (AMD EPYC).", "r²SCAN+rVV10 relaxation of a slab, 5 runs (36 to 100 atoms): 32 to 236 s each on 16 vCPUs (AMD EPYC).", "r²SCAN+rVV10 levels of a slab (100 atoms): 65 s on 16 vCPUs (AMD EPYC)."]}